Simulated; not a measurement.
{"formula": "MgIn4Bi2", "space_group": "Cmmm", "property": "relaxed structure and formation energy", "method": {"name": "r²SCAN+rVV10", "program": "dft"}, "notes": ["A learned potential took the relaxation's first steps, and DFT finished it. No distortion of lower symmetry was looked for, except any that an order of spins or orbitals brings, so the crystal may be unstable against one.", "The values with spin–orbit coupling rest on a further run, with no atom moved. All the others leave it out.", "The hull is built from a list of measured and predicted phases of these elements, in the same method. Most of those were relaxed by a learned potential and then loosely by DFT, which in a few left the potential's cell as it was.", "Without spin–orbit coupling, which lowers free atoms of Tl, Pb, Bi and Po, the cohesive energy is too high.", "The states at the Fermi level are averaged over about 0.1 eV.", "A label such as In1 counts that element's sites, in the structure's order.", "The formation energy is relative to hcp Mg, fcc In and rhombohedral Bi.", "Our list of phases has no other structure of this formula, so none was compared."], "values": {"formation_energy_eV_per_atom": -0.004, "energy_above_hull_meV_per_atom": 85, "cohesive_energy_eV_per_atom": 2.5, "band_gap_eV": 0.0, "states_at_fermi_level_per_eV_per_atom": 0.47, "unenhanced_sommerfeld_coefficient_mJ_per_K2_per_mol_of_atoms": 1.12, "density_g_per_cm3": 7.63, "volume_Å3_per_atom": 28.02, "magnetic_order": "none", "formation_energy_with_spin_orbit_eV_per_atom": -0.008, "band_gap_with_spin_orbit_eV": 0.0, "states_at_fermi_level_with_spin_orbit_per_eV_per_atom": 0.48, "dimensions_of_bonding": 3, "is_polar": false, "nearest_neighbours_Å": {"Mg–Bi": 3.09, "In–In": 3.1}, "neighbours": {"Mg": "4 Bi at 3.09 Å and 8 In (4 at 3.37 and 4 at 3.53 Å) [cuboctahedron]", "In1": "4 In at 3.10 Å, 2 Mg at 3.37 Å and 4 Bi at 3.37 Å", "In2": "4 In at 3.10 Å, 4 Bi (2 at 3.22 and 2 at 3.52 Å) and 2 Mg at 3.53 Å", "Bi": "2 Mg at 3.09 Å and 8 In (2 at 3.22, 4 at 3.37 and 2 at 3.52 Å)"}, "lowest_mixture_of_other_formulas": [{"formula": "InBi", "space_group": "F-43m", "share_of_atoms": 0.381, "formation_energy_eV_per_atom": -0.04, "structure_is_from": "the Materials Project"}, {"formula": "In", "share_of_atoms": 0.381}, {"formula": "Mg3Bi2", "space_group": "P-3m1", "share_of_atoms": 0.238, "formation_energy_eV_per_atom": -0.31, "structure_is_from": "the Materials Project"}], "energy_above_that_mixture_meV_per_atom": 85}, "structure": {"cell": {"a": 8.726, "b": 10.257, "c": 4.383}, "sites": [["Mg", "2a", 0, 0, 0], ["In", "4e", 0.25, 0.25, 0], ["In", "4j", 0, 0.2693, 0.5], ["Bi", "4h", 0.2499, 0, 0.5]], "relaxed_in": "r²SCAN+rVV10", "before_relaxation": {"source": "a calculated one from the Alexandria database", "space_group": "Cmmm", "cell": {"a": 9.007, "b": 10.151, "c": 4.518}, "sites": [["Mg", "2a", 0, 0, 0], ["In", "4e", 0.25, 0.25, 0], ["In", "4j", 0, 0.2697, 0.5], ["Bi", "4h", 0.2439, 0, 0.5]]}}, "notes_on_the_results": {"notes": ["The InBi in the mixture lies 13 meV per atom below a measured form, which is in space group P4/nmm (COD 9008957).", "No lower state came from starting with parallel or opposed spins."], "on_the_method": {"known_error": "On compounds with a large volume per atom in our tests, it missed measured formation enthalpies by 0.06 eV per atom and volumes by 1.7% on average. Its competing phases and elements may have used any of our builds. Put on one zero, their energies agreed within 0.13 meV per atom in nine of ten, but about one magnetic run in fifty ended in another state."}}, "run_times": {"relaxation_and_ground_state": ["The learned potential PET-MAD, first guess at the structure, which DFT may not use (7 atoms): 9 s on 4 vCPUs (AMD EPYC).", "r²SCAN+rVV10 single point, 7 runs (7 atoms): from 7 s (168 k-points, light settings) to 17 s (432 k-points) on 4 vCPUs (AMD EPYC), summing to 76 s.", "r²SCAN+rVV10 single point, 4 runs (14 atoms, spin-polarised, light settings): from 6 s (84 k-points) to 10 s (96 k-points) on 16 vCPUs (AMD EPYC), summing to 31 s.", "r²SCAN+rVV10 relaxation, 2 runs (7 atoms): 11 s (192 k-points, 8 steps) and 12 s (432 k-points, 5 steps) on 16 vCPUs (AMD EPYC).", "r²SCAN+rVV10 single point with band energies (7 atoms, 252 k-points, bands at 185 k-points): 7 s on 16 vCPUs (AMD EPYC).", "r²SCAN+rVV10 single point with density of states (7 atoms, 147 k-points, 1,176-point k-mesh for the density of states): 7 s on 16 vCPUs (AMD EPYC).", "r²SCAN+rVV10+SOC single point with density of states (7 atoms, 147 k-points, 1,176-point k-mesh for the density of states): 23 s on 16 vCPUs (AMD EPYC).", "Together these used 30 vCPU-minutes."]}}